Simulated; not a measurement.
{"formula": "CsHg5Cl11", "space_group": "C2/m", "property": "infrared spectrum", "method": {"name": "r²SCAN+rVV10, from the harmonic vibrations at Γ and the Born charges, with the response to a field in r²SCAN", "program": "dft", "known_error": "In our tests of r²SCAN on 200 measured infrared and Raman lines of 41 crystals, half of the frequencies were within 1.6% and nine in ten within 7%, soft ones worst, but no intensity was compared with a measurement."}, "notes": ["By symmetry, the optical modes are 11Ag + 10Bg, seen in Raman spectra alone; and 12Au + 15Bu, seen in infrared spectra alone.", "Only a few kinds of bond are examined in naming a mode's motion, so it may also stretch others.", "The lines are at their harmonic, transverse frequencies. Stability away from Γ wasn't calculated. Intensities are areas, averaged over directions and for a mole of the formula as it's written. A relative one has the largest as 100, and is null where symmetry forbids the line. Brackets give the direction of the field that is absorbed. Only the main shares of the kinetic energy are given.", "The values leave out spin–orbit coupling.", "The remaining notes are on the crystal's structure and ground state.", "The gap of a halide in r²SCAN+rVV10 is typically 25 to 35% too narrow, by our tests."], "caution": "Some of these results are doubtful; see the notes after them.", "structure": {"cell": {"a": 11.666, "b": 13.979, "c": 6.624, "beta": 119.34}, "sites": [["Cs", "2a", 0, 0, 0], ["Hg", "2b", 0, 0.5, 0], ["Hg", "8j", 0.186, 0.1706, 0.6863], ["Cl", "2c", 0, 0, 0.5], ["Cl", "4i", 0.3476, 0, 0.6072], ["Cl", "8j", 0.0768, 0.2247, 0.3022], ["Cl", "8j", 0.204, 0.3757, 0.9256]], "relaxed_in": "r²SCAN+rVV10", "starting_structure": "a measured one from the Crystallography Open Database"}, "values": {"infrared_active_lines": 27, "strongest_line_cm-1": 335, "its_intensity_km_per_mol": 449, "total_intensity_km_per_mol": 1474, "highest_polar_longitudinal_frequency_cm-1": 357, "lines": [{"frequency_cm-1": 23, "symmetry": "Bu (⊥ b)", "relative_intensity": 3, "raman_active": false, "kinetic_energy": "Hg 83%", "motion": "shifts HgCl₂ groups"}, {"frequency_cm-1": 31, "symmetry": "Bu (⊥ b)", "relative_intensity": 0, "raman_active": false, "kinetic_energy": "Hg 69%, Cs 20%", "motion": "shifts HgCl₂ groups"}, {"frequency_cm-1": 32, "symmetry": "Bg", "relative_intensity": null, "raman_active": true, "kinetic_energy": "Hg 97%", "motion": "shifts HgCl₂ groups"}, {"frequency_cm-1": 34, "symmetry": "Au (∥ b)", "relative_intensity": 0, "raman_active": false, "kinetic_energy": "Hg 82%, Cl 16%", "motion": "shifts HgCl₂ groups"}, {"frequency_cm-1": 34, "symmetry": "Au (∥ b)", "relative_intensity": 6, "raman_active": false, "kinetic_energy": "Hg 87%", "motion": "shifts HgCl₂ groups"}, {"frequency_cm-1": 39, "symmetry": "Ag", "relative_intensity": null, "raman_active": true, "kinetic_energy": "Hg 92%", "motion": "shifts HgCl₂ groups"}, {"frequency_cm-1": 40, "symmetry": "Bg", "relative_intensity": null, "raman_active": true, "kinetic_energy": "Hg 80%, Cl 20%", "motion": "shifts HgCl₂ groups"}, {"frequency_cm-1": 41, "symmetry": "Bu (⊥ b)", "relative_intensity": 2, "raman_active": false, "kinetic_energy": "Cs 55%, Hg 38%"}, {"frequency_cm-1": 46, "symmetry": "Au (∥ b)", "relative_intensity": 8, "raman_active": false, "kinetic_energy": "Cs 50%, Hg 31%, Cl 19%"}, {"frequency_cm-1": 49, "symmetry": "Bg", "relative_intensity": null, "raman_active": true, "kinetic_energy": "Hg 86%", "motion": "shifts HgCl₂ groups"}, {"frequency_cm-1": 50, "symmetry": "Bu (⊥ b)", "relative_intensity": 1, "raman_active": false, "kinetic_energy": "Hg 64%, Cs 21%, Cl 15%", "motion": "shifts HgCl₂ groups"}, {"frequency_cm-1": 53, "symmetry": "Au (∥ b)", "relative_intensity": 12, "raman_active": false, "kinetic_energy": "Hg 81%", "motion": "shifts HgCl₂ groups"}, {"frequency_cm-1": 53, "symmetry": "Ag", "relative_intensity": null, "raman_active": true, "kinetic_energy": "Hg 76%, Cl 24%", "motion": "shifts HgCl₂ groups"}, {"frequency_cm-1": 57, "symmetry": "Ag", "relative_intensity": null, "raman_active": true, "kinetic_energy": "Hg 94%", "motion": "shifts HgCl₂ groups"}, {"frequency_cm-1": 59, "symmetry": "Bu (⊥ b)", "relative_intensity": 2, "raman_active": false, "kinetic_energy": "Cs 51%, Hg 32%, Cl 16%"}, {"frequency_cm-1": 71, "symmetry": "Bu (⊥ b)", "relative_intensity": 85, "raman_active": false, "kinetic_energy": "Cl 75%, Hg 20%"}, {"frequency_cm-1": 73, "symmetry": "Au (∥ b)", "relative_intensity": 55, "raman_active": false, "kinetic_energy": "Cl 69%, Cs 17%"}, {"frequency_cm-1": 74, "symmetry": "Bg", "relative_intensity": null, "raman_active": true, "kinetic_energy": "Cl 96%", "motion": "turns HgCl₂ groups"}, {"frequency_cm-1": 85, "symmetry": "Au (∥ b)", "relative_intensity": 4, "raman_active": false, "kinetic_energy": "Cl 92%", "motion": "turns HgCl₂ groups"}, {"frequency_cm-1": 85, "symmetry": "Bg", "relative_intensity": null, "raman_active": true, "kinetic_energy": "Cl 98%", "motion": "turns HgCl₂ groups"}, {"frequency_cm-1": 87, "symmetry": "Bu (⊥ b)", "relative_intensity": 3, "raman_active": false, "kinetic_energy": "Cl 95%", "motion": "turns HgCl₂ groups"}, {"frequency_cm-1": 88, "symmetry": "Au (∥ b)", "relative_intensity": 6, "raman_active": false, "kinetic_energy": "Cl 87%", "motion": "turns HgCl₂ groups"}, {"frequency_cm-1": 89, "symmetry": "Ag", "relative_intensity": null, "raman_active": true, "kinetic_energy": "Cl 96%", "motion": "turns HgCl₂ groups"}, {"frequency_cm-1": 95, "symmetry": "Ag", "relative_intensity": null, "raman_active": true, "kinetic_energy": "Cl 92%", "motion": "turns HgCl₂ groups"}, {"frequency_cm-1": 100, "symmetry": "Bu (⊥ b)", "relative_intensity": 2, "raman_active": false, "kinetic_energy": "Cl 97%"}, {"frequency_cm-1": 101, "symmetry": "Bg", "relative_intensity": null, "raman_active": true, "kinetic_energy": "Cl 97%", "motion": "turns HgCl₂ groups"}, {"frequency_cm-1": 108, "symmetry": "Bu (⊥ b)", "relative_intensity": 9, "raman_active": false, "kinetic_energy": "Cl 97%", "motion": "turns HgCl₂ groups"}, {"frequency_cm-1": 108, "symmetry": "Au (∥ b)", "relative_intensity": 0, "raman_active": false, "kinetic_energy": "Cl 95%", "motion": "turns HgCl₂ groups"}, {"frequency_cm-1": 111, "symmetry": "Ag", "relative_intensity": null, "raman_active": true, "kinetic_energy": "Cl 98%", "motion": "turns HgCl₂ groups"}, {"frequency_cm-1": 120, "symmetry": "Bu (⊥ b)", "relative_intensity": 0, "raman_active": false, "kinetic_energy": "Cl 98%", "motion": "turns HgCl₂ groups"}, {"frequency_cm-1": 125, "symmetry": "Au (∥ b)", "relative_intensity": 0, "raman_active": false, "kinetic_energy": "Cl 96%"}, {"frequency_cm-1": 127, "symmetry": "Bg", "relative_intensity": null, "raman_active": true, "kinetic_energy": "Cl 98%", "motion": "turns HgCl₂ groups"}, {"frequency_cm-1": 147, "symmetry": "Bu (⊥ b)", "relative_intensity": 2, "raman_active": false, "kinetic_energy": "Cl 98%", "motion": "bends HgCl₂ groups"}, {"frequency_cm-1": 149, "symmetry": "Bg", "relative_intensity": null, "raman_active": true, "kinetic_energy": "Cl 99%"}, {"frequency_cm-1": 154, "symmetry": "Ag", "relative_intensity": null, "raman_active": true, "kinetic_energy": "Cl 100%", "motion": "turns HgCl₂ groups"}, {"frequency_cm-1": 156, "symmetry": "Au (∥ b)", "relative_intensity": 0, "raman_active": false, "kinetic_energy": "Cl 98%"}, {"frequency_cm-1": 162, "symmetry": "Ag", "relative_intensity": null, "raman_active": true, "kinetic_energy": "Cl 99%", "motion": "bends HgCl₂ groups"}, {"frequency_cm-1": 173, "symmetry": "Bu (⊥ b)", "relative_intensity": 9, "raman_active": false, "kinetic_energy": "Cl 85%"}, {"frequency_cm-1": 279, "symmetry": "Bg", "relative_intensity": null, "raman_active": true, "kinetic_energy": "Cl 100%", "motion": "stretches Hg–Cl symmetrically"}, {"frequency_cm-1": 286, "symmetry": "Ag", "relative_intensity": null, "raman_active": true, "kinetic_energy": "Cl 100%", "motion": "stretches Hg–Cl symmetrically"}, {"frequency_cm-1": 293, "symmetry": "Bu (⊥ b)", "relative_intensity": 2, "raman_active": false, "kinetic_energy": "Cl 99%", "motion": "stretches Hg–Cl symmetrically"}, {"frequency_cm-1": 293, "symmetry": "Au (∥ b)", "relative_intensity": 0, "raman_active": false, "kinetic_energy": "Cl 100%", "motion": "stretches Hg–Cl symmetrically"}, {"frequency_cm-1": 298, "symmetry": "Ag", "relative_intensity": null, "raman_active": true, "kinetic_energy": "Cl 100%", "motion": "stretches Hg–Cl symmetrically"}, {"frequency_cm-1": 335, "symmetry": "Bu (⊥ b)", "relative_intensity": 100, "raman_active": false, "kinetic_energy": "Cl 75%, Hg 25%", "motion": "stretches Hg–Cl antisymmetrically"}, {"frequency_cm-1": 340, "symmetry": "Bg", "relative_intensity": null, "raman_active": true, "kinetic_energy": "Cl 76%, Hg 24%", "motion": "stretches Hg–Cl antisymmetrically"}, {"frequency_cm-1": 342, "symmetry": "Au (∥ b)", "relative_intensity": 6, "raman_active": false, "kinetic_energy": "Cl 76%, Hg 24%", "motion": "stretches Hg–Cl antisymmetrically"}, {"frequency_cm-1": 344, "symmetry": "Ag", "relative_intensity": null, "raman_active": true, "kinetic_energy": "Cl 77%, Hg 23%", "motion": "stretches Hg–Cl antisymmetrically"}, {"frequency_cm-1": 350, "symmetry": "Bu (⊥ b)", "relative_intensity": 7, "raman_active": false, "kinetic_energy": "Cl 76%, Hg 24%", "motion": "stretches Hg–Cl antisymmetrically"}]}, "ground_state": {"method": "r²SCAN+rVV10", "program": "dft", "energy_above_hull_meV_per_atom": 0, "magnetic_order": "none"}, "notes_on_the_results": {"notes": ["The second strongest line, at 71 cm⁻¹, is 85% as strong as the strongest, so a small error could make them change places.", "The Born charges, as means over directions and each element's atoms, are 1.36 for Cs, 2.05 for Hg and −1.05 for Cl. A line's dipole needn't follow from the mean Born charges, since their principal values run from 1.50 to 2.66 for Hg and from −2.07 to −0.54 for Cl."]}, "run_times": {"this_property": ["r²SCAN+rVV10 finite-difference Γ-point phonons with their ground state (17 atoms, 24 k-points): 1.7 min on 16 vCPUs (AMD EPYC).", "r²SCAN DFPT permittivity and Born charges with their ground state (17 atoms, 24 k-points, further k-points of its own for the field's response): 38 s on 16 vCPUs (AMD EPYC).", "Together these used 38 vCPU-minutes."]}}